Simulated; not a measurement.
{"formula": "Ag2Ni3Cl8", "space_group": "C2/m", "property": "band gap", "method": {"name": "HSE06, without phonons or spin–orbit coupling", "program": "dft", "known_error": "In our tests on 44 magnetic insulators of 3d metals, HSE06 missed the measured gap, mostly an edge of absorption, by 0.7 eV on average, and was usually too wide."}, "notes": ["Whether the gap is direct is judged in the zone of the magnetic cell, which is twice as large as the crystal's primitive cell and folds its bands.", "Excitations within a partly filled d shell can absorb light far below this gap.", "The remaining notes are on the crystal's structure and ground state.", "r²SCAN+U can choose the wrong magnetic order, or give one to a crystal that really has none."], "values": {"band_gap_eV": 3.55, "gap_type": "indirect, but nearly direct", "least_direct_gap_eV": 3.57, "sizes_of_the_largest_moments_within_atomic_spheres_μB": {"Ni": 1.69, "Cl": 0.12}}, "structure": {"cell": {"a": 12.982, "b": 7.106, "c": 6.178, "beta": 102.82}, "sites": [["Ag", "4i", 0.2691, 0, 0.8589], ["Ni", "2a", 0, 0, 0], ["Ni", "4h", 0, 0.2516, 0.5], ["Cl", "4i", 0.1036, 0, 0.3789], ["Cl", "4i", 0.3914, 0, 0.5839], ["Cl", "8j", 0.1073, 0.2352, 0.8753]], "relaxed_in": "r²SCAN+U (U = 2.4 eV on Ni)", "starting_structure": "a calculated one from the Alexandria database"}, "ground_state": {"method": "r²SCAN+U", "program": "dft", "energy_above_hull_meV_per_atom": 26, "band_gap_eV": 2.36, "magnetic_order": "antiferromagnetic"}, "run_times": {"this_property": ["HSE06 single point with band energies (26 atoms, 18 k-points, bands at 9 k-points, spin-polarised): 89 s on 32 vCPUs (Intel Xeon)."]}}